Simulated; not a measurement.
{"formula": "USi2", "space_group": "I4_1/amd", "property": "relaxed structure and ground state", "method": {"name": "PBEsol", "program": "dft", "in_general": "The crystal is relaxed with density functional theory in a plane-wave PAW code, using PBEsol, a GGA functional, with spin. DFT starts from a learned potential's guess (PET-MAD or PET-OMat) where that lies near the starting structure, and from the starting structure too where the guess goes far. A few collinear magnetic orders are tried wherever a moment survives, and the relaxation keeps the starting symmetry unless such an order lowers it. All this is at 0 K, for perfectly ordered crystals, without zero-point energy, spin–orbit coupling, a Hubbard U or long-range dispersion forces.", "caveats": ["The moments on uranium are the spins alone, without the orbital moment, which opposes the spin and is usually as large or larger. The real moments on uranium, and their order, may be quite different, and in many such metals they vanish.", "Spin–orbit coupling, which is left out, splits the 5f bands of uranium, and DFT can miss strong correlation in them, so the real states at the Fermi level may be quite different.", "Real samples usually lack some of their Si. This is the ideal structure, with none missing."]}, "notes": ["The moments on uranium are the spins alone, without the orbital moment, which opposes the spin and is usually as large or larger. The real moments on uranium, and their order, may be quite different, and in many such metals they vanish.", "Uranium has no stable isotope, so this crystal is radioactive."], "caution": "Some of these results are doubtful; see the notes after them.", "values": {"volume_Å3_per_atom": 17.46, "density_g_per_cm3": 9.33, "formation_energy_eV_per_atom": -0.322, "band_gap_eV": 0.0, "magnetic_order": "antiferromagnetic", "net_spin_moment_μB_per_formula_unit": 0.0, "largest_atomic_spin_moment_μB": 1.43}, "structure": {"origin_choice": 2, "cell": {"a": 3.861, "c": 14.057}, "sites": [["U", "4a", 0, 0.75, 0.125], ["Si", "8e", 0, 0.25, 0.2932]], "relaxed_in": "PBEsol", "starting_structure": "a calculated one from the Materials Project", "before_relaxation": {"space_group": "I4_1/amd", "origin_choice": 2, "cell": {"a": 3.86, "c": 14.062}, "sites": [["U", "4a", 0, 0.75, 0.125], ["Si", "8e", 0, 0.25, 0.2934]]}}, "notes_on_the_results": {"notes": ["Relaxed USi₂: space group I4_1/amd, 6 atoms in the primitive cell, 17.46 Å³ per atom, 9.33 g/cm³", "Neighbours: U has 12 Si (8 at 2.96 and 4 at 3.05 Å). Si has 3 Si (2 at 2.28 and 1 at 2.30 Å) and 6 U (4 at 2.96 and 2 at 3.05 Å). The shortest U–U distance is 3.86 Å.", "Formation energy: −0.322 eV per atom, from α-U (space group Cmcm) and Si (space group Fd-3m).", "Magnetism: antiferromagnetic, with no net moment. Spins are parallel out to 3.86 Å, and opposed in all of the U–U pairs at 4.01 Å and in none at 5.46 Å. The spins form alternating (001) layers, 3.5 Å apart. The moments within atomic spheres, whose radii are about 0.4 of each atom's shortest bond and so grow with it, are U ±1.43 μB. A first search missed these moments, which only some starts reach. DFT often gives such a metal moments that the real one lacks, so these may not be real.", "This is the lowest state found from nine collinear starts. On the structure relaxed from parallel spins, rougher runs with fewer k-points give the states these energies in meV per U, by the share of U–U pairs that are opposed: this order (none at 3.85 Å and all at 3.99 Å), −42; all at 3.85 Å and half at 3.99 Å, −30; half at 3.85 Å and 3/4 at 3.99 Å, −21; none at 3.85 Å and half at 3.99 Å (1.0 μB on U), −6.8; no moments, 0. With each relaxed and with the full k-points, this state lies 45 meV per U below the state without moments. The list leaves out further states, from −2.5 up.", "The fillings of the 5f orbitals in these states weren't compared, so some of the difference between them may not be a coupling of the spins. A test from parallel spins can end in the filling that they have here, and so can't rule that out.", "Band gap (PBEsol): none, so it is a metal. The density of states at the Fermi level, averaged over about 0.1 eV, is 1.18 per eV per atom. Spin–orbit coupling, which is left out, splits the 5f bands of uranium, and DFT can miss strong correlation in them, so the real states at the Fermi level may be quite different."]}, "run_times": {"this_calculation": ["PBEsol single point, 13 runs: from 2 s (6 atoms, 400 k-points, light settings) to 35 s (6 atoms, 972 k-points, spin-polarised) on 4 vCPUs (AMD EPYC), summing to 2.3 min.", "PBEsol single point, 2 runs (12 atoms, 288 k-points, spin-polarised, light settings): 9 to 13 s each on 16 vCPUs (AMD EPYC).", "PBEsol relaxation, 3 runs (6 atoms, 400 k-points): from 9 s (6 steps) to 37 s (spin-polarised, 5 steps) on 4 vCPUs (AMD EPYC), summing to 55 s.", "PBEsol single point with band energies (6 atoms, 972 k-points, bands at 184 k-points, spin-polarised): 44 s on 4 vCPUs (AMD EPYC).", "Together these used 22 vCPU-minutes."]}}